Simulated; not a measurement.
{"formula": "BaTe3", "space_group": "P-42_1m", "property": "Pockels effect", "method": {"name": "r²SCAN perturbation theory for χ⁽²⁾, the Raman tensors and the Born charges, and r²SCAN+rVV10 finite displacements for the vibrations at Γ, in a clamped cell at 0 K and at low optical frequency", "program": "The DFT code, with our own scripts for combining those by Veithen, Gonze and Ghosez's formula", "known_error": "In our tests on three crystals whose gaps in r²SCAN are under 1.5 eV, CdSe's r was 0.9 times the measured one, GaAs's 1.4 times, and CuCl's had the wrong sign."}, "notes": ["r is in Voigt's notation, with x, y and z along a, b and c. Symmetry gives the entries that aren't listed, and all change sign in the inverted crystal.", "Each largest value is over all polarisations of the light and directions of the field. The field's sense, which isn't given, is the one that makes r positive, and its parts' signs follow that.", "A field E changes the refractive index n by −n³rE/2.", "A direction in square brackets is a lattice vector's.", "The values leave out spin–orbit coupling.", "The remaining notes are on the crystal's structure and ground state.", "Without spin–orbit coupling, a narrow gap in r²SCAN+rVV10 of a compound of Sb, Te, Hg or Tl can be too wide as well as too narrow."], "values": {"largest_r_pm_per_V": 6.02, "largest_n3r_pm_per_V": 207, "largest_n3r_over_the_permittivity_along_the_field_pm_per_V": 8.49, "of_the_largest_r": {"light_polarised": "along [110]", "field": "along c", "electrons_part_pm_per_V": 1.85, "ions_part_pm_per_V": 4.17, "clamped_permittivity_along_the_field": 24.4, "vibrations_that_give_most": [{"frequency_cm-1": 150, "part_pm_per_V": 3.99, "kinetic_energy": "99% on Te"}, {"frequency_cm-1": 67, "part_pm_per_V": 0.6, "kinetic_energy": "69% on Te and 31% on Ba"}]}, "r_pm_per_V": {"r63": 6.02, "r41": 1.93}, "electrons_parts_pm_per_V": {"r63": 1.85, "r41": 1.55}, "ions_parts_pm_per_V": {"r63": 4.17, "r41": 0.38}, "refractive_indices_for_light_polarised": {"across c": 3.251, "along c": 3.554}}, "structure": {"cell": {"a": 7.967, "c": 4.415}, "sites": [["Ba", "2a", 0, 0, 0], ["Te", "2c", 0, 0.5, 0.1175], ["Te", "4e", 0.2001, 0.7001, 0.4961]], "relaxed_in": "r²SCAN+rVV10", "starting_structure": "a calculated one from the Materials Project"}, "ground_state": {"method": "r²SCAN+rVV10", "program": "dft", "energy_above_hull_meV_per_atom": 0, "magnetic_order": "none"}, "notes_on_the_results": {"notes": ["The electrons' response keeps r²SCAN's own gap, which is about 1.2 eV on its k-mesh, though a mesh can miss the band edges. The cell is clamped, as above its acoustic resonances, so the part that a piezoelectric strain adds is left out.", "The product n³r is largest for about the same light and field as r.", "The ratio of n³r to the clamped permittivity along the field is largest for about the same light and field as r."]}, "run_times": {"this_property": ["r²SCAN DFPT Raman tensors and χ⁽²⁾ with their ground state (8 atoms, 45 k-points, 360-point k-mesh for the density and further k-points of its own for the field's response): 3.9 min on 16 vCPUs (AMD EPYC).", "r²SCAN+rVV10 finite-difference Γ-point phonons with their ground state (8 atoms, 80 k-points): 48 s on 16 vCPUs (AMD EPYC).", "r²SCAN DFPT permittivity and Born charges with their ground state (8 atoms, 80 k-points, further k-points of its own for the field's response): 21 s on 16 vCPUs (AMD EPYC).", "Together these used 81 vCPU-minutes."]}}